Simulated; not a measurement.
{"material": "Pnma Ir₃Si₄(100) on P6₃/mmc Ti(10-11)", "family": "joints between two conductors", "design": {"substrate": "Ti", "film": "Ir3Si4", "fit": 1}, "method": "One abrupt interface between two stoichiometric slabs in vacuum, at 0 K, with the film strained to the substrate. Indices are on the axes of each space group's standard setting. Each crystal was relaxed beforehand in r²SCAN+rVV10 in VASP. The learned potential PET-MAD ranked its faces and endings, and with D3 chose the arrangement, and but for magnetic metals and some other magnets set the film's thinning and inner displacements and each slab's far face, which DFT holds as they are. r²SCAN+rVV10 in our DFT code (PAW, 480 eV, dipole correction) relaxed up to 6 Å on each side of the interface, and the same atoms of each slab alone, for up to three pairs of endings. The values are those of the pair with the highest work of separation less the cost of its two cuts, which is the potential's less what the bare slabs gain in DFT.", "check_against_measurements": {"summary": "The works were compared with published values for 30 pairs. The 6 pairs of solid elements, whose values rest on estimated surface energies, were 0.27 J/m² off (root mean square), but the 24 of a metal on a carbide, nitride or boride, mostly measured as liquid drops and then raised by 28% (the median by which the solid metals' calculated surface energies exceed their liquids' measured surface tensions), were 1.3 J/m² too high on average, and their differences hardly beat predicting none (1.15 against 1.26 J/m²). The work functions of 41 faces, nearly all of elements, were 0.31 eV off, and 0.11 eV too low on average. Works between other compounds, and the distance, are unchecked. About a fifth of the library was added after this comparison: most of its magnets, ordered alloys and semimetals, every crystal of over 24 atoms, and those with Pr, Nd or a noble gas.", "properties": {"work of separation": {"bar": "missed, with an error in a change of 1.18 J/m², against a bar of 0.45 and 1.44 for predicting no change", "least_change_taken_as_resolved": "1.45 J/m²"}, "contact potential": {"bar": "missed, with an error in a change of 0.41 eV, against a bar of 0.30 and 0.82 for predicting no change", "least_change_taken_as_resolved": "0.45 eV"}}}, "warnings": ["Only those faces of Ir₃Si₄ that have small cells were tried, so it may have one of lower energy.", "Nothing tests how far the two crystals would react in time, or whether this interface could be grown. Other faces, endings or oxygen contents can give very different values."], "substrate": {"formula": "Ti", "space_group": "P6_3/mmc", "lattice_lengths_A": [2.93, 2.93, 4.638], "face": "(10-11)", "cells_in_the_ending": 1, "outer_planes_before_relaxing": "Ti, Ti at 0.4 Å, Ti at 2.2 Å, Ti at 2.6 Å", "bare_work_function_eV": 4.03}, "film": {"formula": "Ir3Si4", "space_group": "Pnma", "lattice_lengths_A": [18.859, 3.691, 5.79], "face": "(100)", "cells_in_the_ending": 1, "outer_planes_before_relaxing": "Si, Si at 1.0 Å, Ir₂ at 1.6 Å, Si at 2.6 Å", "on_the_relaxed_bare_face": "each element's outermost atom lies at a depth of 0.0 Å for Si and 1.5 Å for Ir", "note": "The lattice lengths are the unstrained crystal's, and the bare levels the strained film's.", "bare_work_function_eV": 4.59}, "fit": "3 cells of Ir₃Si₄(100) on 4 of Ti(10-11), with [01-1] along [01-1-1], in 62.0 Å² and 132 atoms; the film is strained by +0.7% and −4.1% in the plane and +0.9% along its normal", "values": {"work_of_separation_J_per_m2": 4.52, "shortest_distance_across_A": 2.44, "contact_potential_eV": 0.56}, "standard_errors": {"work_of_separation_J_per_m2": 0.11, "contact_potential_eV": 0.11, "shortest_distance_across_A": 0.01}, "definitions": {"work_of_separation_J_per_m2": "The energy to part the interface into two relaxed slabs, with the film still strained.", "shortest_distance_across_A": "The shortest distance between an atom of the substrate and one of the film.", "contact_potential_eV": "The film's work function less the substrate's, on the bare faces that join.", "standard_errors": "Rough allowances for tied endings, a field in a slab, charge in r²SCAN's bands or a semimetal's gap on the k-mesh. They aren't statistical, and leave out the method's own error."}, "search": ["the learned potential PET-MAD, with D3's dispersion, relaxed 48 placings of 3 pairs of endings, and has a work of separation of 4.84 J/m² for this one", "Ti ends, before relaxing and in one cell of its face, in Ti, Ti at 0.4 Å, Ti at 2.2 Å, Ti at 2.6 Å", "Ir₃Si₄ ends, before relaxing and in one cell of its face, in Si, Si at 1.0 Å, Ir₂ at 1.6 Å, Si at 2.6 Å"], "other_endings": ["in the same DFT with Ir₃Si₄ ending in Si, Ir₂ at 1.0 Å, Si at 1.6 Å, Si at 2.6 Å, which ranks 0.06 J/m² behind: contact potential +0.78 eV and work of separation 4.51 J/m², with a bare work function of 4.81 eV for Ir₃Si₄ and Si–Ti nearest across (its joined cell's furthest atom, of Ti, moved 0.77 Å)", "in the same DFT with Ir₃Si₄ ending in Si, Ir at 0.3 Å, Ir at 1.5 Å, Si at 1.9 Å, which ranks 0.23 J/m² behind: contact potential +0.70 eV and work of separation 4.31 J/m², with a bare work function of 4.73 eV for Ir₃Si₄ and Si–Ti nearest across (its joined cell's furthest atom, of Si, moved 1.83 Å; less sure, for a rearranged joined cell)", "another pair of endings ties with the first, in this ranking or in the potential's alone, so its values could have come first"], "bonding": "shortest distance across 2.44 Å (Si–Ti, the film's atom first); contacts within 1.17 times their covalent radii and 0.7 Å of both atoms' shortest: Si–Ti 42.0 per nm² at 2.44–3.06 Å, Ir–Ti 17.8 per nm² at 2.85–3.17 Å", "structure": {"cell_A": [[-4.395, 5.286, 0.0], [-7.325, -5.286, 0.0], [0.0, 0.0, 44.8]], "symbols": "Ti Ti Ti Ti Ti Ti Ti Ti Ti Ti Ti Ti Ti Ti Ti Ti Ti Ti Ti Ti Ti Ti Ti Ti Ti Ti Ti Ti Ti Ti Ti Ti Ti Ti Ti Ti Ti Ti Ti Ti Ti Ti Ti Ti Ti Ti Ti Ti Si Ir Ir Si Si Si Ir Ir Si Si Ir Ir Si Si Si Ir Ir Si Si Si Ir Ir Si Si Ir Ir Si Si Si Ir Ir Si Si Si Ir Ir Si Si Ir Ir Si Si Si Ir Ir Si Si Si Ir Ir Si Si Ir Ir Si Si Si Ir Ir Si Si Si Ir Ir Si Si Ir Ir Si Si Si Ir Ir Si Si Si Ir Ir Si Si Ir Ir Si Si", "substrate_atoms": 48, "positions_from_the_learned_potential_A": [[-4.4, -0.11, 7.22], [-7.34, 2.74, 7.61], [-8.79, 1.01, 9.25], [-4.4, -1.4, 9.68], [-7.33, 2.24, 11.52], [-2.93, -0.2, 11.89], [-4.39, -1.82, 13.74], [-7.26, 0.99, 13.98], [-3.02, -0.59, 16.6], [-4.39, -3.15, 16.18], [-6.83, 0.2, 18.42], [-7.23, 2.49, 18.7], [-1.47, -0.11, 7.22], [-4.41, 2.74, 7.61], [-5.86, 1.01, 9.25], [-5.86, 3.88, 9.68], [-4.4, 2.24, 11.52], [-4.39, 5.09, 11.89], [-5.86, 3.46, 13.74], [-4.3, 1.05, 14.27], [-4.55, 4.72, 15.86], [-6.0, 2.24, 16.15], [-4.5, 1.29, 18.08], [-5.26, 3.95, 18.33], [-10.26, -0.11, 7.22], [-8.8, -2.55, 7.61], [-2.93, 1.01, 9.25], [-10.26, -1.4, 9.68], [-8.79, -3.04, 11.52], [-8.79, -0.2, 11.89], [-2.93, 3.46, 13.74], [-1.54, 1.04, 14.12], [-8.63, -0.55, 15.88], [-2.81, 2.59, 16.58], [-1.51, 1.13, 18.62], [-8.13, -1.69, 18.57], [-7.33, -0.11, 7.22], [-5.87, -2.55, 7.61], [-7.32, -4.28, 9.25], [-7.33, -1.4, 9.68], [-5.86, -3.04, 11.52], [-5.86, -0.2, 11.89], [-7.32, -1.82, 13.74], [-10.28, 1.0, 14.07], [-5.86, -0.65, 15.9], [-7.31, -3.08, 16.32], [-10.3, 0.24, 17.96], [-5.34, -2.04, 18.31], [-6.15, 0.36, 37.58], [-4.32, 1.74, 37.22], [-8.01, 0.9, 36.14], [-6.08, 2.25, 35.8], [-3.63, 1.42, 35.03], [-7.03, 0.61, 34.03], [-5.35, 2.02, 33.41], [-9.13, 1.38, 33.38], [-7.47, 2.77, 32.38], [-5.27, 0.12, 31.61], [-5.95, 2.25, 30.59], [-8.53, 1.16, 30.56], [-3.86, 1.51, 29.95], [-6.85, 0.57, 28.95], [-3.89, -0.39, 28.19], [-4.93, 1.84, 27.83], [-7.48, 0.78, 26.63], [-4.13, -2.28, 26.28], [-5.56, 2.07, 25.52], [-8.56, 1.13, 24.51], [-3.88, 1.49, 23.89], [-6.45, 0.38, 23.94], [-7.13, 2.54, 22.86], [-4.99, -0.08, 22.1], [-3.33, 1.28, 21.02], [-7.14, 0.69, 21.22], [-5.43, 2.03, 20.36], [-8.99, 1.14, 19.78], [-7.13, -3.17, 37.58], [-5.3, -1.78, 37.22], [-8.98, -2.63, 36.14], [-7.06, -1.27, 35.8], [-4.61, -2.11, 35.03], [-8.01, -2.91, 34.03], [-6.32, -1.51, 33.41], [-2.78, 3.14, 33.38], [-8.45, -0.76, 32.38], [-6.25, -3.4, 31.61], [-6.93, -1.27, 30.59], [-9.51, -2.36, 30.56], [-4.84, -2.01, 29.95], [-7.83, -2.96, 28.95], [-9.26, 1.37, 28.19], [-5.91, -1.68, 27.83], [-8.46, -2.74, 26.63], [-9.5, -0.51, 26.28], [-6.54, -1.45, 25.52], [-9.53, -2.4, 24.51], [-4.85, -2.04, 23.92], [-7.43, -3.17, 23.93], [-8.09, -1.06, 22.89], [-5.94, -3.7, 22.1], [-4.33, -2.2, 21.11], [-8.04, -3.05, 21.12], [-6.46, -1.45, 20.52], [-3.07, 3.04, 19.31], [-5.18, 3.88, 37.58], [-10.67, -0.02, 37.22], [-2.63, -0.87, 36.14], [-0.71, 0.49, 35.8], [-9.98, -0.34, 35.03], [-1.66, -1.15, 34.03], [-7.3, -5.03, 33.41], [-3.76, -0.39, 33.38], [-2.1, 1.0, 32.38], [-4.3, 3.65, 31.61], [-0.58, 0.49, 30.59], [-3.16, -0.6, 30.56], [-10.21, -0.25, 29.95], [-5.87, 4.09, 28.95], [-2.91, 3.14, 28.19], [-11.28, 0.08, 27.83], [-2.11, -0.98, 26.63], [-3.15, 1.25, 26.28], [-7.51, -4.98, 25.52], [-3.18, -0.62, 24.51], [-10.22, -0.28, 23.89], [-5.48, 3.9, 23.9], [-1.77, 0.74, 22.85], [-4.06, 3.38, 22.08], [-9.61, -0.72, 21.05], [-1.72, -1.09, 21.06], [-7.22, -5.09, 20.29], [-3.44, -0.53, 19.39]], "relaxed_positions_A": [[-4.4, -0.11, 7.22], [-7.34, 2.74, 7.61], [-8.79, 1.01, 9.25], [-4.4, -1.4, 9.68], [-7.33, 2.24, 11.52], [-2.93, -0.2, 11.89], [-4.39, -1.82, 13.74], [-7.32, 1.01, 14.01], [-3.05, -0.58, 16.57], [-4.44, -3.12, 16.2], [-6.8, 0.16, 18.45], [-7.2, 2.45, 18.74], [-1.47, -0.11, 7.22], [-4.41, 2.74, 7.61], [-5.86, 1.01, 9.25], [-5.86, 3.88, 9.68], [-4.4, 2.24, 11.52], [-4.39, 5.09, 11.89], [-5.86, 3.46, 13.74], [-4.33, 1.06, 14.21], [-4.53, 4.69, 15.9], [-6.01, 2.24, 16.16], [-4.51, 1.32, 18.13], [-5.27, 3.98, 18.36], [-10.26, -0.11, 7.22], [-8.8, -2.55, 7.61], [-2.93, 1.01, 9.25], [-10.26, -1.4, 9.68], [-8.79, -3.04, 11.52], [-8.79, -0.2, 11.89], [-2.93, 3.46, 13.74], [-1.5, 1.05, 14.11], [-8.65, -0.57, 15.92], [-2.82, 2.54, 16.5], [-1.5, 1.17, 18.67], [-8.12, -1.75, 18.63], [-7.33, -0.11, 7.22], [-5.87, -2.55, 7.61], [-7.32, -4.28, 9.25], [-7.33, -1.4, 9.68], [-5.86, -3.04, 11.52], [-5.86, -0.2, 11.89], [-7.32, -1.82, 13.74], [-10.28, 1.0, 14.11], [-5.89, -0.66, 15.88], [-7.27, -3.12, 16.33], [-10.31, 0.19, 18.01], [-5.34, -2.05, 18.33], [-6.13, 0.35, 37.66], [-4.3, 1.74, 37.3], [-7.99, 0.89, 36.23], [-6.06, 2.25, 35.89], [-3.61, 1.41, 35.12], [-7.01, 0.61, 34.12], [-5.33, 2.01, 33.5], [-9.11, 1.37, 33.47], [-7.45, 2.76, 32.47], [-5.25, 0.12, 31.69], [-5.94, 2.25, 30.67], [-8.51, 1.16, 30.64], [-3.84, 1.51, 30.04], [-6.83, 0.56, 29.03], [-3.87, -0.39, 28.28], [-4.91, 1.84, 27.92], [-7.46, 0.78, 26.72], [-4.11, -2.28, 26.37], [-5.54, 2.07, 25.61], [-8.52, 1.12, 24.59], [-3.85, 1.46, 23.97], [-6.43, 0.37, 24.0], [-7.12, 2.53, 22.93], [-4.95, -0.09, 22.13], [-3.3, 1.31, 21.06], [-7.11, 0.67, 21.26], [-5.41, 2.04, 20.42], [-8.96, 1.13, 19.81], [-7.11, -3.17, 37.66], [-5.28, -1.79, 37.3], [-8.96, -2.63, 36.23], [-7.04, -1.28, 35.89], [-4.59, -2.11, 35.12], [-7.99, -2.92, 34.12], [-6.3, -1.51, 33.5], [-2.77, 3.13, 33.47], [-8.43, -0.76, 32.47], [-6.23, -3.4, 31.69], [-6.91, -1.28, 30.67], [-9.49, -2.37, 30.64], [-4.82, -2.01, 30.04], [-7.81, -2.96, 29.03], [-9.24, 1.37, 28.28], [-5.89, -1.68, 27.92], [-8.44, -2.75, 26.72], [-9.48, -0.52, 26.37], [-6.52, -1.46, 25.61], [-9.5, -2.41, 24.59], [-4.82, -2.06, 24.03], [-7.41, -3.17, 24.0], [-8.08, -1.06, 22.94], [-5.94, -3.73, 22.15], [-4.31, -2.23, 21.19], [-8.02, -3.04, 21.19], [-6.42, -1.46, 20.58], [-3.09, 3.07, 19.29], [-5.16, 3.88, 37.66], [-10.65, -0.02, 37.3], [-2.62, -0.87, 36.23], [-0.69, 0.49, 35.89], [-9.96, -0.35, 35.12], [-1.64, -1.15, 34.12], [-7.28, -5.04, 33.5], [-3.74, -0.39, 33.47], [-2.08, 1.0, 32.47], [-4.28, 3.64, 31.69], [-0.56, 0.49, 30.67], [-3.14, -0.61, 30.64], [-10.19, -0.25, 30.04], [-5.86, 4.09, 29.03], [-2.9, 3.13, 28.28], [-11.26, 0.08, 27.92], [-2.09, -0.98, 26.72], [-3.13, 1.24, 26.37], [-7.5, -4.98, 25.61], [-3.16, -0.64, 24.59], [-10.2, -0.3, 23.98], [-5.46, 3.89, 23.97], [-1.75, 0.74, 22.91], [-4.04, 3.38, 22.14], [-9.61, -0.71, 21.1], [-1.72, -1.1, 21.11], [-7.23, -5.08, 20.35], [-3.45, -0.55, 19.44]], "largest_force_eV_per_A": 0.061}, "run_times": ["structure search with the learned potential PET-MAD and D3 (132 atoms): 384 s on 16 vCPUs (AMD EPYC).", "r²SCAN+rVV10 relaxation of a slab in our DFT code, 7 runs (48 to 132 atoms): 41 to 562 s each on 16 vCPUs (AMD EPYC, Intel Xeon).", "r²SCAN+rVV10 single point of a slab in our DFT code, 3 runs (132 atoms): 240 to 403 s each on 60 vCPUs (Intel Xeon).", "r²SCAN+rVV10 single point of a slab in our DFT code, 4 runs (48 to 84 atoms): 33 to 126 s each on 16 vCPUs (AMD EPYC)."]}